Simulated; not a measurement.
{"formula": "BiSc3S6", "space_group": "P2_1/m", "property": "effective masses", "method": {"name": "r²SCAN without spin–orbit coupling or phonons, as the bare bands' conductivity masses, averaged over each edge's carriers at 300 K", "program": "The DFT code and BoltzTraP2 26.3.1", "known_error": "Without spin–orbit coupling, masses in compounds of Tl, Pb, Bi, Po or At can be far off, and in our tests on two lead chalcogenides were about four times the measured ones or more."}, "notes": ["A carrier's mass is the harmonic mean over directions.", "The distance to the next band is the least at one k-point, among the states within 0.1 eV of the edge.", "Spin–orbit coupling on its heavy atoms can change the masses markedly.", "Coordinates of k are in the reciprocal axes of the conventional cell.", "The remaining notes are on the crystal's structure and ground state.", "Without spin–orbit coupling, the gap in r²SCAN of a compound of Pb, Bi or Po can be far wider than the real one, as it is in PbTe and Bi₂Te₃.", "With spin–orbit coupling a gap in r²SCAN is usually too narrow, so it needn't be nearer the real one than the gap without."], "caution": "Some of these results are doubtful; see the notes after them.", "structure": {"cell": {"a": 10.748, "b": 3.813, "c": 10.882, "beta": 109.63}, "sites": [["Bi", "2e", 0.0355, 0.25, 0.1917], ["Sc", "2e", 0.1607, 0.25, 0.5858], ["Sc", "2e", 0.4416, 0.25, 0.337], ["Sc", "2e", 0.6693, 0.25, 0.9953], ["S", "2e", 0.1223, 0.25, 0.97], ["S", "2e", 0.3911, 0.25, 0.5576], ["S", "2e", 0.4801, 0.25, 0.1144], ["S", "2e", 0.7215, 0.25, 0.7715], ["S", "2e", 0.7976, 0.25, 0.247], ["S", "2e", 0.9197, 0.25, 0.5837]], "relaxed_in": "r²SCAN", "starting_structure": "a calculated one from the Alexandria database"}, "values": {"electron_mass_mₑ": 1.2, "electron_masses_by_direction_mₑ": {"along b": 0.53, "at 2° from c": 2.2, "at 2° from the normal to the bc plane": 12}, "electron_density_of_states_mass_mₑ": 1.9, "effective_density_of_conduction_states_at_300_K_per_cm3": 6.7e+19, "conduction_bottom_at": "Γ", "distance_to_the_next_conduction_band_eV": 0.12, "hole_mass_mₑ": 0.98, "hole_masses_by_direction_mₑ": {"at 14° from [10−1]": 0.59, "along b": 1.1, "at 15° from [101]": 2.1}, "hole_density_of_states_mass_mₑ": 1.5, "effective_density_of_valence_states_at_300_K_per_cm3": 4.6e+19, "valence_top_at": "near k = (0.34, 0, −0.05)", "distance_to_the_next_valence_band_eV": 0.07}, "ground_state": {"method": "r²SCAN", "program": "dft", "energy_above_hull_meV_per_atom": 47, "magnetic_order": "none"}, "notes_on_the_results": {"notes": ["With spin–orbit coupling the conduction bottom is at the zone-boundary point k = (0, 0, 0.5), so the electrons' masses may differ from these."]}, "run_times": {"this_property": ["r²SCAN single point with band energies, 5 runs (20 atoms, 24 k-points): from 10 s (bands at 44 k-points) to 29 s (bands at 320 k-points) on 16 vCPUs (AMD EPYC), summing to 1.9 min.", "r²SCAN single point with band energies (20 atoms, 24 k-points, bands at 1 k-point): 10 s on 4 vCPUs (AMD EPYC).", "BoltzTraP2, band interpolation and Boltzmann transport (20 atoms, 9 bands, 480 irreducible k-points): 5 s on 4 vCPUs (AMD EPYC).", "Together these used 32 vCPU-minutes."]}}